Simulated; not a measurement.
{"film": "amorphous In–Ga–Zn oxide (In:Ga:Zn = 4:2:3)", "defect": "one added H", "method": "Plane-wave PAW DFT in VASP 6.6.1, with the potentials In_d, Ga_d_GW, Zn, O and H, at 450 eV, in a periodic amorphous cell of about 72 metal atoms, made self-consistent at the one k-point (¼, ¼, ¼). Each run begins with a rough one in PBEsol, which in a charged cell gives a BRMIX warning, as it starts from neutral atoms. Every run is a single point at a structure that r²SCAN relaxed in our DFT code, in a cell that a learned potential had quenched. A defect's structure is a minimum from a search about one site. It needn't be the lowest there, nor its charge the stable one. The cell has one defect for about 100 O, and a uniform background cancels any charge. Its O are matched to the perfect film's by the least movement, which also names any vacant site, and a distance from the defect is from the nearest of that site and its H. r²SCAN and LAK are meta-GGAs, and HSE06 is a screened hybrid. A quadrupole coupling, as NMR sees it, is C_Q = eQV_zz/h, where V_zz is the largest principal value in size of the electric field gradient at the nucleus, with the atoms at rest and no spin. η is that tensor's asymmetry, from 0 to 1, and near 1 the sign of C_Q means little. Q is 2.85783 for ²H, −25.58 for ¹⁷O, 772 for ¹¹⁵In, 107 for ⁷¹Ga and 122 for ⁶⁷Zn, in mb (Pyykkö, Mol. Phys. 116, 1328, 2018), the last good to 8%. The cores are frozen, so their polarisation is left out. The atoms described are any H, any hydroxyl's O, the nearest metal to any H on metal and, where electrons are trapped, the nearby metal or pair of metals whose spheres gain most s electrons in r²SCAN. Beside an H, those must also match the metals that hold the electrons in our DFT code. If that leaves no O or no metal, the most changed one is added, which is that within 4 Å whose 1s level the defect moves most, up or down. In, Ga and Zn count as bonded to O within 2.65, 2.35 and 2.5 Å, and to H within 2.45, 2.2 and 2.25, and H to O within 1.3.", "film's_making": "The film is modelled by 6 cubic, periodic and stoichiometric cells of 168 atoms, with no surface and no hydrogen of their own. A learned potential cooled each from a melt, at 10 K/ps from 1,900 to 700 K, at no pressure. 2 more of this film's cells were dropped for beginning to crystallise. r²SCAN relaxed the cells to zero pressure, though a cube keeps a shear stress of about 1 GPa, and aged them: it put a vacancy (neutral, and +2) or a proton at each O, or a hydride beside each metal atom, relaxed, undid that and relaxed again, and kept any form that was over 0.04 eV lower with no O–O or metal–metal bond. A wider search can still find lower ones. A sputtered or ALD film isn't made so, and its structure may differ.", "known_errors": "Against PySCF's r²SCAN with all electrons in 11 small molecules, the gradients at In, Ga and Zn were on average 10 to 12% too small with the usual potentials, and 2 to 4% with semicore ones, which free the next s and p shells. With either they were about 4% too small at O, and 3% too large at H. In four cells of amorphous InGaZnO₄, semicore potentials raised In's by 10%, Ga's by 9% and Zn's by 4%. No value here is corrected for that. In five defects' cells with the usual potentials, a cutoff of 600 eV or four k-points moved an element's in r²SCAN by under 1% on average. No larger cell was tried, and no second code has repeated a film.", "lab_check": "Against seven measured couplings of Zn, Ga and O in crystalline oxides and hydroxides, r²SCAN's median miss was 20%, which misses our bar of 15%, LAK's 20% and HSE06's 18%. r²SCAN's were 20 to 26% too small at three Ga, 43% at the one Zn, and up to 17% too large at three O. With semicore potentials, which we tried afterwards, its median miss was 18%. We found none at In or H, or in a film.", "series": "Quadrupole couplings: added H atoms in amorphous In–Ga–Zn oxide (In:Ga:Zn = 4:2:3)", "cell": {"name": "cell 2, site 107", "atoms_with_no_defect": "In32 Ga16 Zn24 O96", "side_Å": 12.93, "film's_density_g/cm³": 6.04}, "charge": "−1", "hydrogen_is": "H on metal", "atoms_within_4_Å_of_the_defect_or_described_below,_by_their_numbers_in_this_cell,_xyz_in_Å": "H 168: 0.00 0.00 0.00; Zn 59: -0.54 1.43 0.72; In 18: -0.04 -1.86 -0.60; Ga 42: 2.41 0.35 0.64; O 115: 1.62 1.94 0.17; O 150: -2.15 -0.97 -0.94; O 107: 2.27 -1.14 -0.48; O 126: -0.16 -2.21 1.54; O 152: -0.85 2.54 -0.81; O 103: 1.70 -0.13 2.27; O 117: -2.28 0.60 1.62; O 118: -0.06 -1.42 -2.68; Zn 56: -1.46 -0.95 2.50; In 17: 1.02 2.29 -1.86; In 24: -1.60 0.04 -2.78; Ga 40: 1.34 -1.86 2.61; O 160: -0.53 2.49 2.39; O 110: 0.01 1.31 -3.37; In 25: -3.77 -0.07 0.25; Zn 51: 3.14 -0.53 -2.20; O 101: 2.98 1.43 -2.20", "about_this_form": ["This form came from a search for H on metal, which usually isn't the lowest at this charge: in r²SCAN a hydroxyl beside a metal–metal bond is often lower.", "The film doesn't go back once this defect is undone, so its changes include a lasting rearrangement."], "nuclei": [{"nucleus": "²H of atom 168", "is": "an H on metal", "neighbours_(and_how_many_O_each_metal_has)": "Zn at 1.69 Å (4 O), In at 1.95 Å (5 O); nearest O at 2.53 and 2.54 Å", "C_Q_MHz": {"r²SCAN": 0.066, "LAK": 0.068, "HSE06": 0.069}, "η": {"r²SCAN": 0.11, "LAK": 0.11, "HSE06": 0.1}}, {"nucleus": "¹⁷O of atom 160", "is": "the most changed O within 4 Å", "neighbours_(and_how_many_O_each_metal_has)": "Ga at 1.86 Å (4 O), Ga at 1.94 Å (6 O), Zn at 1.98 Å (4 O), In at 2.40 Å (6 O)", "from_the_defect_Å": 3.49, "in_the_perfect_film": "Ga at 1.89 Å (5 O), Ga at 1.89 Å (5 O), Zn at 1.92 Å (4 O), In at 2.45 Å (6 O)", "moved_from_there_Å": 0.39, "in_the_perfect_film_in_r²SCAN": {"C_Q_MHz": -1.79, "η": 0.97}, "C_Q_MHz": {"r²SCAN": -2.36, "LAK": -2.22, "HSE06": -2.47}, "η": {"r²SCAN": 0.77, "LAK": 0.78, "HSE06": 0.76}}, {"nucleus": "⁶⁷Zn of atom 59", "is": "the nearest metal to an H on metal", "neighbours": "O at 1.92, 1.98, 2.13 and 2.29 Å; H at 1.69 Å; nearest metal Ga at 2.99 Å", "from_the_defect_Å": 1.69, "in_the_perfect_film": "O at 1.86, 1.92, 2.02 and 2.02 Å; nearest metal Ga at 2.87 Å", "moved_from_there_Å": 1.39, "in_the_perfect_film_in_r²SCAN": {"C_Q_MHz": -27.3, "η": 0.74}, "C_Q_MHz": {"r²SCAN": 17.5, "LAK": 18.0, "HSE06": 18.1}, "η": {"r²SCAN": 0.48, "LAK": 0.48, "HSE06": 0.47}}], "other_atoms_within_4_Å": {"columns": "the atom (and its neighbours), its distance from the defect in Å, C_Q in MHz in the perfect film in r²SCAN, the same here in r²SCAN, LAK and HSE06, and η here in r²SCAN", "rows": ["In 18 (5 O and 1 H, was 5 O) 1.95 259 280 277 294 0.52", "Ga 42 (4 O) 2.52 6.3 -8.2 -8.3 -8.4 0.80", "O 115 (In2GaZn) 2.53 -2.58 3.08 2.95 3.25 0.72", "O 150 (In4) 2.54 2.74 2.04 2.00 2.08 0.74", "O 107 (InGaZn2) 2.59 2.53 -1.79 -1.77 -1.85 0.78", "O 126 (In2GaZn) 2.70 -3.45 -2.72 -2.60 -2.86 0.68", "O 152 (InGaZn) 2.80 4.00 3.87 3.54 4.07 0.79", "O 103 (InGa2) 2.84 5.01 5.08 4.78 5.24 0.53", "O 117 (InGaZn2, was InGaZn) 2.86 4.08 -2.04 -1.93 -2.22 0.52", "O 118 (In2Ga) 3.03 4.75 4.67 4.34 4.91 0.70", "Zn 56 (4 O) 3.05 -19.1 -21.2 -21.5 -22.0 0.31", "In 17 (5 O) 3.12 215 172 171 179 0.33", "In 24 (5 O) 3.21 277 273 269 284 0.48", "Ga 40 (4 O) 3.47 16.8 16.0 16.0 16.5 0.58", "O 110 (In3) 3.61 6.24 6.18 5.70 6.47 0.23", "In 25 (6 O) 3.78 -231 167 166 175 0.56", "Zn 51 (4 O) 3.87 21.9 22.2 22.4 22.5 0.59", "O 101 (In2Zn2) 3.97 2.09 2.38 2.24 2.51 0.67"]}, "run_times": ["r²SCAN ground state, with core levels and field gradients, in VASP, 2 runs (168 to 169 atoms): 508 to 734 s each on 16 vCPUs (AMD EPYC, Intel Xeon).", "LAK ground state, with core levels and field gradients, in VASP (169 atoms): 643 s on 16 vCPUs (Intel Xeon).", "HSE06 ground state, with core levels and field gradients, in VASP (169 atoms): 3,944 s on 16 vCPUs (AMD EPYC)."]}